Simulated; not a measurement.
{"formula": "SrLaCuTe2S", "space_group": "Cmcm", "property": "Seebeck coefficient against doping and temperature", "of": {"carriers": "holes"}, "method": {"name": "Boltzmann equation at a constant relaxation time, on HSE06's bands with spin–orbit coupling, as our own script fitted them to its levels and r²SCAN's", "program": "The DFT code and BoltzTraP2 26.3.1", "known_error": "In our tests on 16 doped crystals with gaps under 1 eV in r²SCAN, it missed 66 measured coefficients by 20 μV/K in the median, and nine in ten by under 70. Our checks add no k-points between the lines that a note describes, so a value can occasionally be off by several times what they show, above all where many bands cross near an edge, as in a supercell."}, "notes": ["Each mass is that of one parabolic band with as many holes and the same conductivity or Seebeck coefficient.", "The values without an axis are for grains of all orientations side by side.", "While one sign of carrier conducts, the coefficient depends on how the relaxation time changes with energy, and not on its length. The second set of values has scattering in proportion to the density of states, which in doped crystals missed measurements by more, nearly always falling short, and sometimes had the wrong sign.", "Doping only moves the Fermi level in the static crystal's bands, which is crude at 10²¹ per cm³. Phonon drag and polarons are left out, and whether the crystal can be so doped or so heated isn't calculated.", "The remaining notes are on the crystal's structure and ground state.", "r²SCAN+rVV10 puts Cu's and Ag's filled d levels too high, so such a compound's gap is typically 0.6 to 1.1 eV too narrow, and can close.", "With spin–orbit coupling a gap in r²SCAN+rVV10 is usually too narrow, so it needn't be nearer the real one than the gap without."], "structure": {"cell": {"a": 4.302, "b": 14.271, "c": 10.925}, "sites": [["Sr", "4c", 0, 0.2812, 0.25], ["La", "4a", 0, 0, 0], ["Cu", "4c", 0, 0.5253, 0.25], ["Te", "8f", 0, 0.3481, 0.5747], ["S", "4c", 0, 0.9353, 0.25]], "relaxed_in": "r²SCAN+rVV10", "starting_structure": "a calculated one from the Open Quantum Materials Database"}, "values": {"net_doping_per_cm3": [1e+18, 1e+19, 1e+20, 1e+21], "seebeck_coefficient_microvolt_per_K": {"300 K": [405, 215, 95, 33], "600 K": [529, 335, 172, 66], "900 K": [600, 413, 231, 96]}, "seebeck_coefficient_with_scattering_by_density_of_states_microvolt_per_K": {"300 K": [347, 156, 18, -13], "600 K": [438, 243, 79, -3], "900 K": [493, 309, 131, 12]}, "seebeck_coefficient_by_axis_microvolt_per_K": {"a": {"300 K": [407, 218, 100, 26], "600 K": [534, 340, 175, 54], "900 K": [600, 412, 228, 82]}, "b": {"300 K": [416, 228, 104, 33], "600 K": [544, 350, 183, 64], "900 K": [612, 423, 238, 91]}, "c": {"300 K": [378, 185, 26, 142], "600 K": [463, 267, 100, 196], "900 K": [552, 379, 224, 218]}}, "conductivity_over_relaxation_time_1e18_per_ohm_m_s": {"300 K": [0.062, 0.6, 4.8, 32], "600 K": [0.051, 0.5, 4.4, 30], "900 K": [0.043, 0.42, 3.9, 27]}, "conductivity_over_relaxation_time_by_axis_1e18_per_ohm_m_s": {"a": {"300 K": [0.11, 1.1, 8.7, 58], "600 K": [0.091, 0.9, 8.2, 54], "900 K": [0.077, 0.76, 7.1, 47]}, "b": {"300 K": [0.048, 0.48, 4.5, 34], "600 K": [0.045, 0.44, 4.2, 31], "900 K": [0.04, 0.39, 3.8, 28]}, "c": {"300 K": [0.029, 0.27, 1.3, 3.5], "600 K": [0.017, 0.16, 0.95, 5.5], "900 K": [0.011, 0.1, 0.8, 6.9]}}, "undoped_seebeck_coefficient_microvolt_per_K": {"600 K": -43, "900 K": -72}, "undoped_seebeck_coefficient_with_scattering_by_density_of_states_microvolt_per_K": {"600 K": -152, "900 K": -227}, "undoped_seebeck_coefficient_by_axis_microvolt_per_K": {"a": {"600 K": 26, "900 K": -24}, "b": {"600 K": 6, "900 K": -1}, "c": {"600 K": -378, "900 K": -394}}, "undoped_conductivity_over_relaxation_time_1e18_per_ohm_m_s": {"600 K": 0.00011, "900 K": 0.0063}, "undoped_conductivity_over_relaxation_time_by_axis_1e18_per_ohm_m_s": {"a": {"600 K": 0.00018, "900 K": 0.011}, "b": {"600 K": 9e-05, "900 K": 0.0055}, "c": {"600 K": 5e-05, "900 K": 0.0028}}, "undoped_carriers_of_each_sign_per_cm3": {"600 K": 990000000000000.0, "900 K": 6.6e+16}, "fermi_level_below_the_valence_band_top_eV": {"300 K": [-0.06, 0.01, 0.13, 0.38], "600 K": [-0.18, -0.06, 0.09, 0.35], "900 K": [-0.34, -0.16, 0.04, 0.32]}, "conductivity_mass_in_electron_masses": {"300 K": [0.46, 0.47, 0.58, 0.88], "600 K": [0.55, 0.56, 0.64, 0.93], "900 K": [0.67, 0.67, 0.73, 1.0]}, "seebeck_mass_in_electron_masses": {"300 K": [0.5, 0.51, 0.73, 1.1], "600 K": [0.66, 0.67, 0.81, 1.1], "900 K": [0.82, 0.83, 0.9, 1.1]}, "highest_power_factor_over_relaxation_time_1e10_W_per_m_K2_s": {"300 K": 5.4, "600 K": 15, "900 K": 27}, "doping_at_that_power_factor_per_cm3": {"300 K": 2e+20, "600 K": 3e+20, "900 K": 5e+20}, "seebeck_coefficient_at_that_power_factor_microvolt_per_K": {"300 K": 76, "600 K": 117, "900 K": 134}, "with_a_coefficient_of_at_least_100_microvolt_per_K": {"highest_power_factor_over_relaxation_time_1e10_W_per_m_K2_s": {"300 K": 4.0}, "doping_at_that_power_factor_per_cm3": {"300 K": 8e+19}, "seebeck_coefficient_at_that_power_factor_microvolt_per_K": {"300 K": 100}}, "gap_of_these_bands_eV": 1.07}, "ground_state": {"method": "r²SCAN+rVV10", "program": "dft", "energy_above_hull_meV_per_atom": 84, "magnetic_order": "none"}, "notes_on_the_results": {"notes": ["The bands are r²SCAN's, corrected by a fit to HSE06's own levels at 48 k-points. Near the edges the fit misses a point that is left out of it by about 6 meV, on average.", "The bands have a gap of 1.07 eV, against a gap of 0.84 eV in r²SCAN with spin–orbit coupling. HSE06 places f bands only roughly, so these results would be unreliable if the narrow f bands of La lay near a band edge, which this calculation doesn't tell.", "Within 0.3 eV of their top, the valence bands have maxima at Γ (one valley) and at the zone-boundary point k = (0, 0, 0.5) (one valley, 0.15 eV lower). Here k is in the reciprocal axes of the conventional cell. Valleys with a barrier of under 15 meV between them count as one. Where two bands cross, the interpolation can make the crossing look like a valley.", "The sums count the calculated bands' states within 1.2 eV of the band edges, with BoltzTraP2's limit on the Fermi function's argument (fd._FD_XMAX) set to 60. For the second set, our script finds the mean squared velocity at each energy in bins of 0.005 meV, on up to eight randomly shifted k-meshes.", "BoltzTraP2 interpolated the bands from 603 k-points that symmetry leaves distinct, and misses further points near the edges by about 1 meV. The crystal's lattice planes lie up to 10.9 Å apart, so each k-point near a band edge was put on a line of 16 across the zone, at right angles to those planes. As a check, the sums were repeated with lines of half as many, and with a Fourier series that is smoother from one line to the next, each time with other random shifts. That changes the given tables of Seebeck coefficients and conductivities by 2% or less, with a coefficient's size taken as at least 86 μV/K and at most 500.", "At 900 K and light doping, the undoped crystal's own electrons and holes shrink the second set's values. Those values then hang on the gap.", "The undoped values hang on the gap, and the coefficient above all on the assumption that electrons and holes have the same relaxation time. At 600 and 900 K they hold only for a perfect crystal, since a real one's defects can outnumber so few carriers. At 300 K so few carriers cross the gap that they aren't given.", "The highest power factor is sought among the dopings of 10¹⁷ to 10²¹ per cm³ that give the coefficient the carriers' own sign, and leave the Fermi level within 0.5 eV of the gap. At 300 K its coefficient is under 100 μV/K in size, so the carriers' own conduction of heat would leave a poor thermoelectric."]}, "run_times": {"this_property": ["r²SCAN single point, 2 runs (12 atoms): 11 s (48 k-points) and 13 s (108 k-points) on 4 vCPUs (AMD EPYC).", "r²SCAN single point with band energies (12 atoms, 48 k-points, bands at 53 k-points): 9 s on 16 vCPUs (AMD EPYC).", "r²SCAN single point with band energies (12 atoms, 48 k-points, bands at 21 k-points): 12 s on 4 vCPUs (AMD EPYC).", "r²SCAN+SOC single point with band energies, 4 runs (12 atoms, 48 k-points): from 11 s (bands at 6 k-points) to 76 s (bands at 66 k-points) on 16 vCPUs (Intel Xeon), summing to 3.1 min.", "Gaussian-process model of a hybrid's correction to the bands, 4 runs: 1 to 2 s each on 4 vCPUs (AMD EPYC), summing to 6 s.", "HSE06+SOC single point with band energies, 3 runs (12 atoms, 12 k-points, light settings): from 2.3 min to 3.2 min (both of those: bands at 12 k-points) on 32 vCPUs (Intel Xeon), summing to 7.9 min.", "r²SCAN+SOC single point with band energies, 5 runs (12 atoms, 48 k-points): from 1.7 min (bands at 92 k-points) to 2.3 min (bands at 93 k-points) on 16 vCPUs (Intel Xeon), summing to 9.9 min.", "BoltzTraP2, band interpolation and Boltzmann transport, 3 runs (12 atoms, 8 bands): from 10 s (321 irreducible k-points) to 15 s (603 irreducible k-points) on 4 vCPUs (AMD EPYC), summing to 37 s.", "BoltzTraP2, band interpolation and search for valleys (12 atoms, 8 bands, 147 irreducible k-points): 3 s on 4 vCPUs (AMD EPYC).", "Together these used 7.8 vCPU-hours."]}}